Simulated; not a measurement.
{"formula": "Ga4TiO8", "space_group": "C2/m", "property": "point defect", "of": {"defect": "Nb on Ti's site"}, "method": {"name": "r²SCAN supercell at one k-point, searched from several starting structures in PBEsol, relaxed in VASP, given its energies by single points in our DFT code, corrected for its size, and set against HSE06's band edges", "program": "VASP 6.6.1 for the supercells' structures, with our DFT code for their energies, our DFT code for the band edges and the permittivity, and pydefect 0.10.1 for the correction", "known_error": "Twenty donors' levels were 0.15 eV from measured ones on average, but the seven deeper than 0.1 eV were 0.4 off and the worst 1.4; formation energies were 0.5 eV off for Schottky and Frenkel pairs, nearly all in halides, and a like calculation of neutral oxygen vacancies was 0.8 eV off. All those tests but the oxygen vacancies' had VASP's energies for the supercells, and not our DFT code's. The cells weren't relaxed again in our DFT code, which would usually change the energies only slightly. A capture's relaxation and emission peak are more sensitive to that."}, "notes": ["Charges from +1 to −1 were calculated, in a supercell of 65 atoms whose images lie 9.5 Å apart. There, at one mean-value k-point, away from Γ, VASP relaxed ten defect structures with PBEsol, and then, with r²SCAN, the best at each charge that the defect held. A relaxation stops, often at its first step in the second functional, once it is predicted to gain under 4 meV more in the first or 8 meV in the second, and that gain is counted. One that runs out of steps may have up to 50 meV left. The size correction (after Kumagai and Oba) uses a static permittivity of 10 to 79 by axis.", "Where Nb has a partly filled d or f shell, its levels are less sure, since r²SCAN misplaces such a shell.", "Only the nearest neighbours are listed, so longer bonds may be left out. In such a compound of Ti, HSE06's gap may be too wide as well as too narrow, and the levels' depths err with it. The edges' error also passes into the formation energies of charged states, and of those with a shallow or localised carrier.", "The remaining notes are on the crystal's structure and ground state.", "The gap in r²SCAN is typically 20 to 30% too narrow, by our tests."], "caution": "Some of these results are doubtful; see the notes after them.", "structure": {"cell": {"a": 12.234, "b": 3.023, "c": 9.495, "beta": 124.29}, "sites": [["Ga", "4i", 0.2402, 0, 0.6362], ["Ga", "4i", 0.4642, 0, 0.2877], ["Ti", "2a", 0, 0, 0], ["O", "4i", 0.1076, 0, 0.6891], ["O", "4i", 0.1657, 0, 0.2202], ["O", "4i", 0.3547, 0, 0.5406], ["O", "4i", 0.4428, 0, 0.0794]], "relaxed_in": "r²SCAN", "starting_structure": "a calculated one from the Materials Project"}, "values": {"host_band_gap_eV": 4.26, "stable_charges": [1, 0], "further_charges_may_be_stable": true, "transition_levels": [{"charges": "+1/0", "above_valence_band_eV": 3.42, "below_conduction_band_eV": 0.84, "kind": "electron localised at the defect"}], "formation_energy_with_fermi_level_at_valence_band_top_eV": {"+1": -3.36, "0": 0.07, "-1": 4.58}, "formation_energy_with_fermi_level_in_mid_gap_eV": -1.23, "growth_for_these_energies": {"favours_the_defect": "most", "chemical_potentials_from_elements_at_0_K_eV": {"Nb": -1.85, "Ti": -3.26}, "in_equilibrium_with": ["solid TiO₂ from the Materials Project", "solid Ti₁₅NbO₃₂ from the Materials Project"]}, "unpaired_electrons": {"+1": 0, "0": 1}, "capture_of_a_carrier": {"charge_before": 0, "captures": "hole", "zero_phonon_line_eV": 3.43, "relaxation_energy_eV": 0.89, "mean_phonon_energy_meV": 72, "huang_rhys_factor": 12.4, "classical_barrier_to_nonradiative_capture_eV": 1.79, "emission_peak_if_radiative_eV": 2.53, "emission_width_at_300_K_eV": 0.64}}, "ground_state": {"method": "r²SCAN", "program": "our DFT code", "energy_above_hull_meV_per_atom": 5, "magnetic_order": "none"}, "notes_on_the_results": {"notes": ["Aligned by the mean electrostatic potential, HSE06's valence-band top lies 0.79 eV below r²SCAN's, and its conduction-band bottom 0.51 eV above r²SCAN's, whose gap is 2.97 eV with the supercell's settings. Unless it is said below, a deep level stays put while those edges move, so its depth changes by that edge's shift.", "The formation energies and levels are from single points in our DFT code with r²SCAN, at the same k-point, on the structures that VASP relaxed: the perfect cell's and the defect's at charges of +1, 0 and −1, and also as the trapped electron distorts it. The elements' energies are our DFT code's too, as the chemical potentials are. The structures, the spins, the orbitals that decide which states count and the relaxation that follows a capture are VASP's. So are r²SCAN's own gap and band edges above, and the energy by which the perfect crystal traps a carrier, which therefore compares only roughly with the energies here.", "At the level (+1/0) the electron is localised on a single Ti (one with 6 O neighbours). Its energy is taken from the orbital that it fills, in the distorted cell with that orbital empty, since r²SCAN would spread it out, and moves with the conduction-band bottom from r²SCAN to HSE06. It isn't known whether the defect can turn negative, since no starting structure put a second electron into the first one's distortion.", "At a charge of +1, it has 6 O at 1.97 to 2.02 Å, where Ti had 6 O at 1.92 to 1.98 Å. At a charge of 0 the defect has the localised electron. 58% of its orbital is on one Ti, with 22% on one Nb nearby. The Ti's 6 bonds to O, of 1.92 to 2.05 Å, lengthen by between 0.01 and 0.11 Å.", "These energies put the crystal 5 meV per atom above its competing phases of other formulas, which is within the functional's error, so it is taken as level with them, which narrows the chemical potentials' range or fixes them.", "At a charge of 0 the defect can capture a hole from the valence-band top, which frees 3.43 eV. The atoms then move, by 1.4 amu^½ Å in mass-weighted distance, and give 0.89 eV to phonons, so the emission peaks at 2.53 eV. Of that relaxation, 0.40 eV is the correction for the cell's size, mostly for the ions' polarisation beyond it. The motion and its forces are only those within the cell. By the forces that set off that motion, the phonons' mean energy is 72 meV, and so the Huang–Rhys factor is 12. That makes the band 0.60 eV wide at half its height in the cold, and 0.64 eV at 300 K. The two states' parabolas cross 1.8 eV up, which is the classical barrier to capture without light. Any error in HSE06's gap passes into these energies. Stiff modes rule the phonons' mean energy, so the Huang–Rhys factor is a lower bound. This isn't the light of a transition within Nb's own d or f shells, which wasn't calculated. The hole is taken from its band's edge, though by this method it first traps itself in this crystal, by 0.85 eV, which would lower the zero-phonon line by as much. In our tests in GaN, this method's emission peaks were 0.15 to 0.9 eV too low.", "By this method an electron also traps itself in the perfect crystal, by 0.54 eV, so no more than the rest of its depth binds it to the defect.", "O₂ is taken as no richer than at 1000 K and 1 bar, and all else is at 0 K. With the Fermi level less than 3.36 eV above the valence-band top its energy is below zero, so it would form until it had pushed the Fermi level back."]}, "run_times": {"this_property": ["Our DFT code, r²SCAN single point (13 atoms, 81 k-points): 9 s on 4 vCPUs (AMD EPYC).", "Our DFT code, HSE06 single point with band energies (13 atoms, 81 k-points, bands at 1 k-point): 51 s on 16 vCPUs (AMD EPYC).", "Our DFT code, r²SCAN single point with band energies (13 atoms, 135 k-points, bands at 4 k-points): 10 s on 4 vCPUs (AMD EPYC).", "Our DFT code, r²SCAN DFPT Γ-point phonons, permittivity and Born charges with their ground state (13 atoms, 81 k-points, further k-points of its own for the field's response): 31 s on 16 vCPUs (AMD EPYC).", "Our DFT code, r²SCAN DFPT Γ-point phonons with their ground state (13 atoms, 240 k-points): 30 s on 16 vCPUs (AMD EPYC).", "pydefect, finite-size charge corrections, 18 runs: 2 to 4 s each on 4 vCPUs (AMD EPYC), summing to 55 s.", "Our DFT code, r²SCAN single point, 5 runs (65 atoms, 1 k-point): from 23 s to 1.8 min (spin-polarised) on 4 vCPUs (Intel Xeon), summing to 4.3 min.", "Our DFT code, r²SCAN single point with band energies (13 atoms, 135 k-points, bands at 15 k-points): 33 s on 4 vCPUs (Intel Xeon).", "Its runs, timed or not, include those on the perfect crystal, and any on an element, but not those behind its hull of competing phases."]}}